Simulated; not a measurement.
{"formula": "Th7Pt3", "space_group": "P6_3mc", "property": "Bader charges", "method": {"name": "r²SCAN, with Bader's analysis of the density", "program": "our DFT code", "known_error": "In our tests on over 100 crystals, our DFT code's and VASP's mean charges of an element differed by 0.01 e in the median, and by about 0.3 e at most, in perchlorates, where our DFT code's match a calculation with all the electrons."}, "notes": ["Sites are numbered by element in the order of the structure's list, and are given only where an element's atoms differ by 0.05 e or more.", "A Bader charge is not an oxidation state: in a salt it's usually smaller, and in an alloy it also counts how the atoms share the space.", "Our own script averages the atoms' charges, and gives any maximum of the density on a bond between two like atoms of a non-metal or metalloid to those atoms.", "Electrons between the atoms, as in an electride, count as an atom's unless the density has a maximum there.", "The values leave out spin–orbit coupling."], "structure": {"cell": {"a": 10.12, "c": 6.383}, "sites": [["Th", "2b", "1/3", "2/3", 0], ["Th", "6c", 0.1288, 0.8712, 0.1516], ["Th", "6c", 0.4575, 0.5425, 0.4404], ["Pt", "6c", 0.1883, 0.8117, 0.7161]], "relaxed_in": "r²SCAN", "starting_structure": "a calculated one from the Materials Project"}, "values": {"mean_charges_e": {"Th": 0.95, "Pt": -2.22}, "charges_of_unlike_sites_e": {"Th1": 0.89, "Th2": 1.13, "Th3": 0.79}, "mean_basin_volumes_Å3": {"Th": 27.8, "Pt": 29.6}}, "ground_state": {"method": "r²SCAN", "program": "our DFT code", "energy_above_hull_meV_per_atom": 0, "magnetic_order": "none"}, "run_times": {"this_property": ["Our DFT code, r²SCAN single point with Bader charges (20 atoms, 200 k-points): 38 s on 16 vCPUs (AMD EPYC)."]}}